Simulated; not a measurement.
{"formula": "InGa3N4", "space_group": "Cm", "property": "self-trapping of a carrier as a small polaron", "of": {"carrier": "electron"}, "method": {"name": "r²SCAN supercell at one k-point, searched from several distortions in PBEsol, with the carrier's self-interaction avoided by taking its energy from an orbital of the distorted, neutral cell and its forces from a run with a twentieth of it", "program": "VASP 6.6.1, with our DFT code for the permittivities", "known_error": "In 34 cases in oxides and halides, of which only three were free holes, it agreed with measurement on whether a carrier traps itself."}, "notes": ["A starting distortion around a single atom was calculated for Ga, and for no other element.", "Only a few of the crystal's bonds and sites were distorted, so a trap elsewhere isn't ruled out.", "The remaining notes are on the crystal's structure and ground state.", "The gap in r²SCAN is typically 20 to 30% too narrow, by our tests."], "values": {"trapping_energy_eV": 0.0}, "structure": {"cell": {"a": 12.063, "b": 3.266, "c": 5.681, "beta": 117.8}, "sites": [["In", "2a", 0, 0, 0], ["Ga", "2a", 0.2459, 0, 0.5812], ["Ga", "2a", 0.4981, 0, 0.5038], ["Ga", "2a", 0.7542, 0, 0.0913], ["N", "2a", 0.1994, 0, 0.1997], ["N", "2a", 0.4265, 0, 0.7427], ["N", "2a", 0.6864, 0, 0.6925], ["N", "2a", 0.9374, 0, 0.2919]], "relaxed_in": "r²SCAN", "starting_structure": "an ordered model of a disordered alloy, made by putting other elements into a structure from the Materials Project or the Crystallography Open Database and relaxing it with the learned potential PET-OMat"}, "ground_state": {"method": "r²SCAN", "program": "our DFT code", "energy_above_hull_meV_per_atom": 55, "magnetic_order": "none"}, "notes_on_the_results": {"notes": ["The supercell has 72 atoms, and its images lie 9.8 Å apart. In that cell, at one mean-value k-point, away from Γ, VASP relaxed four starting distortions with PBEsol, in which none bound the electron, and then the likeliest of them with r²SCAN. In r²SCAN, at that k-point, the undistorted cell's lowest empty orbital is 66% on N, 26% on Ga and 8% on In, counting only what lies within spheres about the atoms, which would miss much of it if it is s-like.", "No self-trapped electron was found. From the likeliest starting structure it spread too far to count as localised in both functionals, even when the forces that it exerts on the atoms were artificially increased. So the trapping energy is given as 0. A large polaron, wider than the cell, isn't ruled out."]}, "run_times": {"this_property": ["Our DFT code, r²SCAN single point (8 atoms, 96 k-points): 4 s on 4 vCPUs (AMD EPYC).", "Our DFT code, r²SCAN DFPT Γ-point phonons, permittivity and Born charges with their ground state (8 atoms, 240 k-points, 1,080-point k-mesh for the density and further k-points of its own for the field's response): 61 s on 16 vCPUs (AMD EPYC)."]}}